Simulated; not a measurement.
{"material": "amorphous SiO₂/largely crystalline HfO₂ with an oxide layer of 50% B and 50% Ce", "family": "dipole layers between amorphous silica and largely crystalline hafnia", "design": {"dopant": "B", "codopant": "Ce", "share": 50}, "added_cations_1e14_per_cm2": {"B": 3.63, "Ce": 3.63}, "method": "Learned potentials made this structure. NEP89 quenched the two films, and PET-MAD relaxed them, and then, with every mass set to 25 u, melted the middle of the stack at 5000 K, held it at 3200 K for 4.5 ps, cooled it to 1400 K in 9 ps and then to 100 K, and relaxed it. r²SCAN at 500 eV (PAW, Γ point, dipole correction) then relaxed it for up to 12 steps, towards 0.12 eV/Å. Atoms tagged 0 stayed where the potentials put them, and those tagged 2 moved as one body. The undoped stacks' and crystalline oxides' values were calculated beforehand in the DFT code, with the same PAW files. A threshold shift is the vacuum step of a blank, which is the same stack with a layer of HfO₂, less this stack's.", "check_against_measurements": "This method missed its check: for six elements, differences between mean shifts were 0.32 V off, where 0.25 was allowed and predicting no change gives 0.44. That supports a large change's direction, and not its size. The other quantities are unchecked. No measured shift was compared for B. No measured shift was compared for Ce.", "limits": "There is no silicon channel, gate metal or fixed charge, and the layer was put at the interface by hand. The potentials have no explicit long-range electrostatics. PET-MAD's energies favour large dipoles more than r²SCAN's do, so it probably exaggerates differences between layers. The slab's free faces can set its gap. The melt's height is fixed by an assumed volume for each oxide, which the added thickness mostly repeats.", "note": "This is one small glass. Its step scatters from glass to glass by 0.6 to 1.2 V, depending on the layer, so only the mean of many is a prediction. A state's shares are as the DFT code divides it among the atoms, and another division would give other shares.", "zero_of_the_shifts": "The blank only adds HfO₂ to HfO₂, which should shift nothing, yet its vacuum step lies 0.26 ± 0.05 V from that of the stack with no layer, for an unknown cause. So the zero of these shifts is unsure by about that much, and those from the blank were mostly more negative than the measured ones.", "threshold_shift_of_all_cells_V": {"mean": -0.518, "standard_error": 0.064, "cells": 124, "mean_from_the_stack_with_no_layer": -0.257}, "r2SCAN": {"vacuum_step_hafnia_less_silica_eV": -2.153, "slab_gap_eV": 1.249, "highest_filled_state_shares": {"O": 0.94, "Si": 0.03, "Hf": 0.01, "B": 0.0, "Ce": 0.02}, "lowest_empty_state_shares": {"O": 0.05, "Si": 0.0, "Hf": 0.01, "B": 0.0, "Ce": 0.95}, "threshold_shift_V": 0.209, "largest_force_left_eV_per_angstrom": 0.111, "dopants": {"B": {"effective_coordination_number": 2.99, "oxygen_bond_angstrom": 1.372, "share_of_its_oxygens_on_Si": 0.5, "share_of_its_oxygens_on_Hf": 0.33}, "Ce": {"effective_coordination_number": 5.03, "oxygen_bond_angstrom": 2.236, "share_of_its_oxygens_on_Si": 0.33, "share_of_its_oxygens_on_Hf": 0.62}}, "Si_O_Si_bridges": 41, "oxygens_on_one_Si": 14, "O_O_bonds": 0}, "structure_from_the_learned_potentials": {"cell_angstrom": [10.5, 10.5, 29.0], "elements": "O O O O O Si Si O Si Si Si Si O O O O O O Si O O O Si O Si Si O Si Si O O O O O O Si O O O O Si O O O O Si Si Si O O O Si Si Si O O O O O O O Si O O O Si O O Si Si O O Hf Hf O Hf Hf O Hf O O O O O Hf O O O O Hf O O Hf Hf Hf Hf Hf O Hf O O Hf Hf O O O O O O O O Hf O O Hf O Hf O O O O O Hf O O Hf O O O O O Hf O O O O Hf O Hf O O O Hf O O O B Ce O B O O O O B O Ce Ce B Ce O O O O O O", "tags": "1110001010101101001111000100110001011100111010110101001111011100011100002121211222111211111221211111222121112222222222212111111221222111211212221111111111111111111111", "positions_angstrom": [[7.176, 0.658, 9.452], [1.18, 7.867, 9.55], [4.892, 4.854, 15.492], [3.056, 2.138, 5.215], [9.836, 2.84, 7.507], [6.588, 8.017, 8.464], [9.518, 6.985, 12.151], [6.633, 6.939, 7.26], [2.717, 8.227, 9.216], [5.746, 5.693, 6.772], [5.402, 3.485, 14.877], [9.728, 3.36, 5.953], [9.171, 9.689, 10.34], [9.61, 6.89, 19.351], [7.892, 8.933, 8.31], [8.238, 10.19, 12.789], [4.562, 0.267, 6.382], [6.863, 2.815, 7.448], [6.551, 6.814, 11.452], [1.834, 0.89, 16.415], [4.135, 4.838, 11.698], [6.467, 7.284, 9.9], [1.737, 2.535, 6.048], [1.404, 1.349, 7.124], [3.181, 6.99, 6.628], [0.776, 6.32, 9.913], [0.522, 5.616, 8.457], [4.098, 9.515, 7.249], [9.525, 9.864, 11.891], [10.255, 9.938, 14.63], [2.936, 9.624, 8.4], [5.341, 8.984, 8.138], [10.031, 4.957, 6.078], [10.493, 0.675, 11.914], [1.696, 6.51, 6.226], [10.173, 2.031, 11.03], [3.54, 8.187, 10.571], [3.022, 6.452, 13.47], [3.284, 7.019, 8.262], [5.412, 4.876, 8.133], [5.15, 0.788, 12.536], [0.454, 1.808, 9.622], [0.32, 3.243, 11.85], [1.871, 3.975, 6.817], [5.887, 0.417, 14.018], [6.883, 3.196, 5.853], [2.723, 5.349, 12.324], [5.006, 0.628, 15.406], [3.531, 8.483, 6.126], [5.154, 10.032, 11.503], [0.426, 2.668, 5.092], [4.314, 8.707, 11.856], [5.512, 3.273, 8.248], [0.095, 1.511, 8.08], [9.884, 6.296, 10.735], [10.257, 8.468, 12.327], [1.879, 5.753, 10.97], [9.949, 6.295, 13.534], [6.562, 4.777, 5.723], [6.326, 1.693, 11.882], [8.586, 2.351, 10.752], [8.426, 10.223, 9.034], [9.449, 0.382, 7.982], [4.343, 6.039, 6.048], [8.344, 2.953, 5.245], [7.026, 1.92, 10.459], [5.902, 2.893, 9.763], [5.376, 7.55, 12.304], [0.892, 5.282, 6.918], [4.426, 1.811, 6.006], [4.299, 2.592, 7.429], [5.72, 2.302, 5.158], [7.381, 1.848, 23.477], [0.564, 3.136, 19.76], [2.128, 0.705, 23.897], [2.017, 5.867, 17.8], [3.88, 1.855, 23.477], [0.358, 9.433, 18.107], [5.883, 0.295, 18.612], [2.125, 5.958, 23.905], [0.378, 3.108, 21.898], [9.128, 8.398, 23.846], [4.51, 2.192, 15.355], [5.144, 7.22, 18.823], [3.872, 3.433, 19.723], [5.633, 0.704, 23.9], [2.436, 2.092, 19.21], [3.862, 10.021, 18.373], [8.958, 0.763, 16.598], [9.25, 5.417, 17.974], [7.654, 1.433, 19.094], [0.376, 5.633, 22.09], [3.876, 7.108, 23.475], [0.406, 8.33, 19.787], [9.129, 9.766, 22.368], [5.249, 5.858, 17.162], [7.182, 3.44, 19.508], [5.592, 4.389, 20.336], [9.08, 0.142, 18.452], [7.42, 9.343, 18.299], [9.126, 5.956, 23.908], [0.377, 1.851, 23.478], [5.629, 9.769, 22.372], [7.99, 8.386, 15.393], [5.628, 5.96, 23.904], [0.196, 6.444, 16.838], [7.457, 6.491, 16.802], [2.109, 4.379, 20.338], [7.38, 0.383, 22.08], [5.627, 3.146, 23.852], [9.129, 3.143, 23.86], [2.127, 9.772, 22.368], [2.125, 8.399, 23.84], [0.377, 8.359, 21.888], [7.379, 7.105, 23.477], [0.377, 0.386, 22.082], [9.128, 4.515, 22.385], [7.387, 3.106, 21.899], [5.624, 8.401, 23.846], [3.345, 6.718, 16.574], [3.879, 8.36, 21.888], [3.69, 4.747, 18.174], [1.91, 0.395, 18.25], [2.078, 9.601, 20.234], [0.566, 4.395, 18.187], [3.656, 7.821, 14.783], [7.479, 5.561, 19.108], [7.383, 8.355, 21.89], [3.877, 5.632, 22.092], [6.074, 0.479, 16.601], [3.881, 0.386, 22.084], [5.628, 4.52, 22.382], [2.13, 3.146, 23.852], [9.173, 3.957, 20.06], [0.092, 1.343, 19.043], [6.962, 3.172, 15.438], [0.376, 7.107, 23.474], [2.15, 7.209, 19.238], [3.844, 8.496, 19.709], [9.127, 0.7, 23.898], [9.221, 9.458, 20.249], [7.38, 5.632, 22.091], [2.125, 4.519, 22.381], [3.88, 3.108, 21.895], [2.033, 4.153, 13.157], [7.941, 7.296, 12.087], [7.072, 7.519, 15.915], [10.351, 7.825, 15.038], [3.906, 9.973, 15.428], [1.103, 3.189, 12.994], [6.186, 3.889, 17.6], [3.369, 9.01, 13.107], [5.604, 9.488, 20.248], [6.445, 5.216, 11.735], [7.214, 3.551, 16.734], [5.268, 2.025, 19.362], [1.961, 0.394, 14.332], [8.19, 0.206, 14.842], [5.344, 4.565, 12.246], [7.335, 7.642, 19.632], [1.822, 8.466, 15.182], [5.487, 3.691, 13.289], [5.685, 7.519, 15.724], [0.963, 2.214, 13.925], [8.448, 3.644, 17.312], [3.661, 1.224, 12.93]]}, "structure_after_r2SCAN": {"cell_angstrom": [10.5, 10.5, 29.0], "elements": "O O O O O Si Si O Si Si Si Si O O O O O O Si O O O Si O Si Si O Si Si O O O O O O Si O O O O Si O O O O Si Si Si O O O Si Si Si O O O O O O O Si O O O Si O O Si Si O O Hf Hf O Hf Hf O Hf O O O O O Hf O O O O Hf O O Hf Hf Hf Hf Hf O Hf O O Hf Hf O O O O O O O O Hf O O Hf O Hf O O O O O Hf O O Hf O O O O O Hf O O O O Hf O Hf O O O Hf O O O B Ce O B O O O O B O Ce Ce B Ce O O O O O O", "tags": "1110001010101101001111000100110001011100111010110101001111011100011100002121211222111211111221211111222121112222222222212111111221222111211212221111111111111111111111", "positions_angstrom": [[7.188, 0.656, 9.509], [1.16, 7.905, 9.509], [4.813, 5.063, 15.542], [3.056, 2.138, 5.215], [9.836, 2.84, 7.507], [6.588, 8.017, 8.464], [9.472, 7.047, 12.128], [6.633, 6.939, 7.26], [2.71, 8.234, 9.207], [5.746, 5.693, 6.772], [5.322, 3.676, 14.95], [9.728, 3.36, 5.953], [9.21, 9.709, 10.335], [9.481, 7.226, 19.333], [7.892, 8.933, 8.31], [8.17, 10.288, 12.738], [4.562, 0.267, 6.382], [6.863, 2.815, 7.448], [6.496, 6.908, 11.472], [1.784, 1.085, 16.429], [4.044, 4.927, 11.788], [6.442, 7.318, 9.91], [1.737, 2.535, 6.048], [1.404, 1.349, 7.124], [3.181, 6.99, 6.628], [0.739, 6.372, 9.89], [0.522, 5.616, 8.457], [4.098, 9.515, 7.249], [9.486, 9.944, 11.893], [10.186, 10.104, 14.581], [2.936, 9.624, 8.4], [5.341, 8.984, 8.138], [10.031, 4.957, 6.078], [10.467, 0.748, 11.934], [1.696, 6.51, 6.226], [10.162, 2.091, 11.018], [3.509, 8.256, 10.581], [2.948, 6.617, 13.482], [3.284, 7.019, 8.262], [5.412, 4.876, 8.133], [5.107, 0.933, 12.563], [0.446, 1.822, 9.625], [0.306, 3.324, 11.812], [1.871, 3.975, 6.817], [5.838, 0.598, 14.059], [6.883, 3.196, 5.853], [2.635, 5.489, 12.365], [4.938, 0.812, 15.439], [3.531, 8.483, 6.126], [5.086, 10.18, 11.522], [0.426, 2.668, 5.092], [4.268, 8.834, 11.852], [5.512, 3.273, 8.248], [0.095, 1.511, 8.08], [9.834, 6.397, 10.697], [10.196, 8.54, 12.368], [1.824, 5.844, 10.982], [9.913, 6.35, 13.503], [6.562, 4.777, 5.723], [6.313, 1.802, 11.914], [8.574, 2.401, 10.76], [8.428, 10.225, 9.038], [9.449, 0.382, 7.982], [4.343, 6.039, 6.048], [8.344, 2.953, 5.245], [7.017, 1.947, 10.477], [5.889, 2.891, 9.761], [5.348, 7.697, 12.314], [0.892, 5.282, 6.918], [4.426, 1.811, 6.006], [4.299, 2.592, 7.429], [5.72, 2.302, 5.158], [7.274, 2.15, 23.515], [0.46, 3.454, 19.793], [2.021, 1.006, 23.935], [1.919, 6.161, 17.806], [3.773, 2.156, 23.515], [0.265, 9.75, 18.166], [5.778, 0.587, 18.661], [2.018, 6.26, 23.943], [0.27, 3.409, 21.936], [9.021, 8.699, 23.884], [4.432, 2.374, 15.406], [5.056, 7.525, 18.846], [3.771, 3.727, 19.76], [5.525, 1.006, 23.938], [2.318, 2.422, 19.209], [3.754, 10.315, 18.418], [8.862, 0.968, 16.598], [9.144, 5.73, 17.973], [7.542, 1.73, 19.112], [0.268, 5.935, 22.128], [3.768, 7.41, 23.512], [0.301, 8.637, 19.822], [9.021, 10.067, 22.406], [5.161, 6.102, 17.202], [7.092, 3.733, 19.577], [5.488, 4.7, 20.373], [8.983, 0.449, 18.479], [7.329, 9.612, 18.359], [9.018, 6.258, 23.945], [0.27, 2.152, 23.516], [5.522, 10.071, 22.41], [7.936, 8.581, 15.367], [5.52, 6.262, 23.942], [0.098, 6.738, 16.831], [7.416, 6.698, 16.782], [2.013, 4.685, 20.38], [7.273, 0.684, 22.117], [5.52, 3.448, 23.89], [9.021, 3.444, 23.898], [2.02, 10.073, 22.406], [2.017, 8.701, 23.878], [0.27, 8.661, 21.925], [7.271, 7.407, 23.515], [0.27, 0.688, 22.12], [9.02, 4.817, 22.423], [7.28, 3.407, 21.936], [5.517, 8.702, 23.884], [3.271, 6.973, 16.588], [3.771, 8.662, 21.926], [3.592, 5.049, 18.216], [1.808, 0.705, 18.287], [1.973, 9.901, 20.276], [0.453, 4.723, 18.24], [3.599, 8.006, 14.779], [7.36, 5.869, 19.128], [7.275, 8.656, 21.928], [3.77, 5.934, 22.129], [5.976, 0.686, 16.659], [3.774, 0.688, 22.122], [5.52, 4.822, 22.42], [2.022, 3.447, 23.89], [9.067, 4.282, 20.132], [-0.023, 1.672, 19.051], [6.872, 3.385, 15.534], [0.269, 7.409, 23.512], [2.042, 7.524, 19.231], [3.732, 8.793, 19.734], [9.019, 1.001, 23.936], [9.125, 9.774, 20.289], [7.272, 5.934, 22.128], [2.018, 4.82, 22.419], [3.772, 3.41, 21.933], [1.88, 4.348, 13.221], [7.899, 7.367, 12.099], [7.02, 7.724, 15.905], [10.29, 7.962, 14.946], [3.851, 10.142, 15.426], [1.008, 3.34, 13.008], [6.088, 4.15, 17.669], [3.313, 9.164, 13.092], [5.494, 9.778, 20.286], [6.356, 5.322, 11.771], [7.125, 3.795, 16.815], [5.161, 2.305, 19.438], [1.895, 0.564, 14.33], [8.164, 0.386, 14.798], [5.266, 4.683, 12.313], [7.224, 7.936, 19.686], [1.748, 8.64, 15.155], [5.448, 3.823, 13.361], [5.634, 7.734, 15.729], [0.849, 2.378, 13.951], [8.355, 3.922, 17.394], [3.623, 1.392, 12.958]]}, "run_times": ["melt and quench of 2 cells with the learned potential PET-MAD, 64 runs (166 atoms): 3,548 to 6,232 s each on 4 vCPUs (AMD EPYC, Intel Xeon).", "r²SCAN relaxation, 127 runs (166 atoms): 503 to 9,206 s each on 16 vCPUs (AMD EPYC, Intel Xeon).", "HSE06 single point, 4 runs (166 atoms): 653 to 1,732 s each on 16 vCPUs (AMD EPYC, Intel Xeon)."]}